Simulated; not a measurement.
{"property": "core-level binding energies and their shifts (XPS)", "surface": "Si(100)-(2×1), with one F on each dimer atom", "species": "AlCl3 (aluminium trichloride), after a reaction on the surface. It is split into AlCl2F (with F from the slab, bonded to the surface's F) and Cl (bonded to the surface's Si). Within the adsorbate 1 Al–Cl bond opened. Within the slab 1 Si–F bond opened.", "structure_from": "r²SCAN+rVV10 in our DFT code relaxed it, after a search with a learned potential. That search was for the whole adsorbate and met this product on the way, so other products may lie lower, and the barrier to it wasn't calculated. In that functional it lies at -1.26 eV from the clean slab and the free adsorbate.", "series": ["Core levels of the products of the adsorption of the methylaluminium chlorides on Si(100)-(2×1), with one F on each dimer atom, changing the number of Cl", "Core levels of the products of the adsorption of compounds of Al on Si(100)-(2×1), with one F on each dimer atom, changing the ligands", "Core levels of the products of the adsorption of AlCl3 on Si(100), changing how the surface is ended"], "slab": "The slab was cut from the bulk crystal, with 7 atomic layers and an H-capped back. The lowest 2 layers and their H are held. Here its cell has 56 Si, 16 H, 8 F, Al and 3 Cl in all, on 1.18 nm², which makes 0.85 of the added species per nm².", "definition": "A binding energy is the energy that takes one electron out of that atom's core shell, with the other electrons relaxed and the nuclei held, as in the main line of an X-ray photoelectron spectrum (XPS). It counts from the clean face's vacuum level, with the substrate's own lines held where they are on the clean face, as spectra are aligned in practice. A measured spectrum counts from the sample's Fermi level, and so lies several eV lower, so it's the distances between the lines here, the substrate's included, that compare with one. A shift is this line less the other, so that a positive one is a higher binding energy. Its initial-state part is the change in the depth of the shell's Kohn–Sham level without a hole, and its final-state part is the rest, which is negative where the hole is better screened. Satellites, multiplets and vibrations are left out.", "method": "Plane-wave PAW DFT in VASP 6.6.1, in r²SCAN, HSE06 and PBEsol, all on that one structure, with a cutoff of 450 eV, real-space projectors, Gaussian smearing of 0.05 eV, a shifted 2×2 mesh, and the Coulomb kernel cut off across the vacuum. The PAW files are Si_GW, H, F, Al_GW and Cl_GW. Each energy is the difference of two self-consistent total energies, with and without the hole (ΔSCF). The hole is spherical and has no spin, and the rest of the core is frozen. The runs have no spin. The electron leaves the slab. Our own classical correction turns the thin slab, with a hole in every cell, into a thick solid with one hole. It treats the hole as a charge in a layered dielectric (after Komsa and Pasquarello, Phys. Rev. Lett. 110, 095505, 2013), whose permittivity is the slab's own answer to a field in r²SCAN. With a hole the bands' fillings are held, with few or no empty bands, so VASP's warnings of too few bands and of their order are expected. The energy is minimised until a step gains under 3 meV, or for at most 16 steps (twice, if those still gain over 30), in PBEsol from the ground state's orbitals, and then in each other functional from the last one's. That aims at the state which grows out of the ground state, though where the hole pulls an empty level down, electrons can drift into it. HSE06 took one point of that mesh, plus r²SCAN's change from there to the whole mesh. Charges are Bader's, from critic2, and count the hole's own. They're only a rough guide to a shift, since a hole makes its atom's basin swell, and the border between two atoms of one element moves easily. So a species' gain of Bader electrons overstates what the hole draws from the slab, most of all where its atom is bonded to the surface. A bond here is a distance within about 0.4 Å of the sum of two covalent radii.", "scale": "The calculation gives only differences, so each functional is made to match one measured line of each element, which no shift depends on: Al 2p3/2 at 72.7 eV from the Fermi level in aluminium (as given by Preobrajenski et al., 2021), with HSE06 made to match r²SCAN on AlCl3 gas instead; Cl 2p3/2 at 207.39 eV in HCl gas (as given by Beach, 1985); Si 2p3/2 at 107.1 eV in SiH4 gas (our estimate from the 107.3 eV that Ozaki et al., 2016 give for Si 2p, which we take for the doublet's centre); F 1s at 694.31 eV in HF gas (as given by Beach, 1985). ", "known_errors": "Our lab check was on bare and ended faces of Si, Ge, diamond and SiC, small organic molecules on Si and Ge, and bare III–V faces. r²SCAN missed 31 measured shifts between two lines of one element in one sample by 0.12 eV on average, or 25% of their mean size (HSE06 by 0.12 eV and PBEsol by 0.14 eV), and by 0.6 at most, and had the right sign in 24 of the 25 of 0.2 eV or more. It missed 6 distances between lines of unlike elements by 0.17 eV on average, or 0.06% (HSE06 by 0.16 eV and PBEsol by 0.24 eV), and by 0.3 at most. In a change of those from one species or surface to another it missed by 0.23 eV, or 25% of the changes' mean size. That met our own marks. It had no case like this one, with such a species on this sort of substrate, so these values' errors may be larger. The scale of Al is set in a metallic crystal, and carries over to other materials less well. On such scales r²SCAN's binding energies of gases were off from measurements by -0.1 to +0.1 eV for Sn, -1.2 to -0.3 eV for Ti, -1.1 to -0.3 eV for Cr, +0.3 to +0.4 eV for Fe and +0.2 to +0.9 eV for Co (at most 0.3%), and no other element was tested. A distance between such a line and another element's has that error too, and shifts between like compounds should be surer. On the molecules by which we chose the PAW files, r²SCAN's shifts differed on average from those of all-electron PySCF, whose whole core relaxes, by 0.15 eV for Al (6%; 6 molecules; 0.09 eV in the final-state part alone), 0.09 eV for Cl (3%; 7 molecules; 0.03 eV in the final-state part alone), 0.18 eV for Si (7%; 6 molecules; 0.11 eV in the final-state part alone) and 0.03 eV for F (3%; 8 molecules; 0.01 eV in the final-state part alone). In tests on a few insulators and semiconductors, a line moved by 0.03 eV on average and 0.16 at most with the holes twice as far apart, at the same coverage (21 holes, in PBEsol); by 0.03 eV on average and 0.10 at most with a thicker slab (9 holes, in PBEsol); by 0.01 eV on average and 0.08 at most with a finer k-mesh (15 holes, in PBEsol); by 0.03 eV on average and 0.13 at most with a cutoff of 600 eV and exact projectors (9 holes, in r²SCAN). No shift of a surface species from a free molecule was checked against measurements, and such a one also has the error of the face's vacuum level. The lines are for this coverage, and include the field of the species in the other cells. In three PBEsol tests outside metals, a quarter of the coverage moved a line by 0.14 to 0.37 eV, or 14 to 27% of the species' change to the vacuum level. A line also depends on its structure: bonds 0.02 Å shorter moved one molecule's Hf 4f by 0.22 eV.", "substrate": {"about": "Its own lines are of a hole on one atom near the clean slab's middle, which is only 6 Å under its outermost atoms, moved by their initial-state shifts to the mean of that element's atoms there.", "binding_energy_eV": {"Si 2p3/2": {"r²SCAN": 105.54, "HSE06": 105.72, "PBEsol": 105.63}}, "standard_deviation_of_those_atoms'_levels_in_r²SCAN_eV": {"Si": 0.11}, "electronic_permittivity_in_the_slab's_middle_in_r²SCAN": 11.2, "change_of_the_vacuum_level_from_the_clean_face's_in_r²SCAN_eV": 0.02}, "lines": [{"line": "Al 2p3/2", "atom": "Al1", "which_is": "Al in AlCl2, bonded to 2 Cl, and to 2 F of the surface", "atoms_like_it_with_itself": 1, "bond_lengths_ang": {"Cl": [2.07, 2.13], "surface F": [1.68, 1.93]}, "height_over_the_clean_face's_outermost_heavy_atom_ang": 0.6, "binding_energy_eV": {"r²SCAN": 81.44, "HSE06": 81.45, "PBEsol": 81.1}, "shifts": [{"from": "free AlCl3's Al bonded to 3 Cl", "eV": {"r²SCAN": -1.2, "HSE06": -1.19, "PBEsol": -1.31}, "initial-state_part_in_r²SCAN_eV": 0.14, "final-state_part_in_r²SCAN_eV": -1.34}], "in_r²SCAN": {"bader_charge_without_and_with_the_hole_e": [2.44, 2.72], "species'_gain_of_bader_electrons_with_the_hole": 0.25, "correction_for_the_hole's_images_already_included_eV": 2.91}}, {"line": "Cl 2p3/2", "atom": "Cl2", "which_is": "Cl, bonded to Si of the surface", "atoms_like_it_with_itself": 1, "bond_lengths_ang": {"surface Si": [2.1]}, "height_over_the_clean_face's_outermost_heavy_atom_ang": 0.6, "binding_energy_eV": {"r²SCAN": 205.43, "HSE06": 205.45, "PBEsol": 205.36}, "shifts": [{"from": "free AlCl3's Cl bonded to Al", "eV": {"r²SCAN": -1.0, "HSE06": -0.98, "PBEsol": -1.09}, "initial-state_part_in_r²SCAN_eV": 1.32, "final-state_part_in_r²SCAN_eV": -2.32}], "in_r²SCAN": {"bader_charge_without_and_with_the_hole_e": [-0.74, -0.03], "species'_gain_of_bader_electrons_with_the_hole": 0.26, "correction_for_the_hole's_images_already_included_eV": 2.69}}, {"line": "Cl 2p3/2", "atom": "Cl3", "which_is": "Cl in AlCl2, bonded to Al", "atoms_like_it_with_itself": 1, "bond_lengths_ang": {"Al": [2.07]}, "height_over_the_clean_face's_outermost_heavy_atom_ang": 2.5, "binding_energy_eV": {"r²SCAN": 205.14, "HSE06": 205.16, "PBEsol": 205.12}, "shifts": [{"from": "free AlCl3's Cl bonded to Al", "eV": {"r²SCAN": -1.29, "HSE06": -1.27, "PBEsol": -1.32}, "initial-state_part_in_r²SCAN_eV": -0.12, "final-state_part_in_r²SCAN_eV": -1.17}], "in_r²SCAN": {"bader_charge_without_and_with_the_hole_e": [-0.78, 0.06], "species'_gain_of_bader_electrons_with_the_hole": 0.15, "correction_for_the_hole's_images_already_included_eV": 3.21}}, {"line": "Cl 2p3/2", "atom": "Cl4", "which_is": "Cl in AlCl2, bonded to Al", "atoms_like_it_with_itself": 1, "bond_lengths_ang": {"Al": [2.13]}, "height_over_the_clean_face's_outermost_heavy_atom_ang": 0.1, "binding_energy_eV": {"r²SCAN": 204.89, "HSE06": 204.92, "PBEsol": 204.85}, "shifts": [{"from": "free AlCl3's Cl bonded to Al", "eV": {"r²SCAN": -1.54, "HSE06": -1.51, "PBEsol": -1.59}, "initial-state_part_in_r²SCAN_eV": 0.33, "final-state_part_in_r²SCAN_eV": -1.87}], "in_r²SCAN": {"bader_charge_without_and_with_the_hole_e": [-0.78, -0.01], "species'_gain_of_bader_electrons_with_the_hole": 0.16, "correction_for_the_hole's_images_already_included_eV": 2.75}}, {"line": "Si 2p3/2", "atom": "Si5", "which_is": "surface Si bonded to 3 Si, and to Cl of the species", "atoms_like_it_with_itself": 1, "bond_lengths_ang": {"Si": [2.35, 2.36, 2.4], "species Cl": [2.1]}, "height_over_the_clean_face's_outermost_heavy_atom_ang": -1.5, "binding_energy_eV": {"r²SCAN": 106.44, "HSE06": 106.63, "PBEsol": 106.45}, "shifts": [{"from": "the substrate's own line", "eV": {"r²SCAN": 0.9, "HSE06": 0.91, "PBEsol": 0.82}, "initial-state_part_in_r²SCAN_eV": 0.68, "final-state_part_in_r²SCAN_eV": 0.22}], "in_r²SCAN": {"bader_charge_without_and_with_the_hole_e": [0.64, -0.56], "correction_for_the_hole's_images_already_included_eV": 2.43}}, {"line": "F 1s", "atom": "F6", "which_is": "surface F bonded to Al of the species", "atoms_like_it_with_itself": 1, "bond_lengths_ang": {"species Al": [1.68]}, "height_over_the_clean_face's_outermost_heavy_atom_ang": -0.7, "binding_energy_eV": {"r²SCAN": 691.11, "HSE06": 691.06, "PBEsol": 690.98}, "in_r²SCAN": {"bader_charge_without_and_with_the_hole_e": [-0.87, -0.05], "correction_for_the_hole's_images_already_included_eV": 2.67}}, {"line": "F 1s", "atom": "F7", "which_is": "surface F bonded to Si, and to Al of the species", "atoms_like_it_with_itself": 1, "bond_lengths_ang": {"Si": [1.7], "species Al": [1.93]}, "height_over_the_clean_face's_outermost_heavy_atom_ang": 0.0, "binding_energy_eV": {"r²SCAN": 693.22, "HSE06": 693.16, "PBEsol": 693.03}, "in_r²SCAN": {"bader_charge_without_and_with_the_hole_e": [-0.9, -0.11], "correction_for_the_hole's_images_already_included_eV": 2.65}}], "agreement_of_the_functionals": {"shifts_whose_sign_they_agree_on": 5, "shifts_whose_sign_they_disagree_on": 0, "their_mean_span": "0.09 eV, or 8% of the shifts' mean size"}, "clean_face's_top_atoms'_binding_energies_in_r²SCAN_eV": ["F bonded to Si, 0.0 Å deep: 691.65", "Si bonded to F and 3 Si, 1.5 Å deep: 106.64", "Si bonded to 4 Si, 2.7 Å deep: 105.44"], "structure": {"about": "In Å, with z along the outward normal. The atoms with lines are numbered, and the rest of the species and the slab's nearest atoms follow.", "cell_ang": [[10.872, 0.0, 0.0], [0.0, 10.872, 0.0], [0.0, 0.0, 23.0]], "atoms": ["Al1 0.00 0.00 0.00", "Cl2 -2.01 1.94 0.00", "Cl3 -0.40 -0.58 1.95", "Cl4 1.25 1.66 -0.46", "Si5 -2.10 2.30 -2.06", "F6 -0.96 -0.53 -1.28", "F7 1.35 -1.27 -0.54", "Si 1.78 -1.56 -2.17", "Si -2.90 0.46 -3.28", "Si -0.20 3.16 -3.18", "Si -3.77 4.02 -2.12", "Si -0.08 -2.39 -3.32", "F 4.28 1.64 -0.52", "F 1.12 4.76 -0.52", "Si 3.49 -3.24 -2.10", "F -4.18 4.42 -0.63", "F -1.38 -3.74 -0.58", "Si -1.48 -0.95 -4.55", "Si 2.66 0.35 -3.22", "F 3.85 -3.60 -0.59", "F -4.29 -0.89 -0.58", "Si -4.21 1.73 -4.76", "Si -1.48 4.45 -4.72"]}, "run_times": ["the ground state of a slab in VASP, in PBEsol and then r²SCAN, with its answer to a field (84 atoms): 418 s on 16 vCPUs (AMD EPYC).", "the ground state of a slab in VASP, in PBEsol and then r²SCAN and then HSE06 (84 atoms): 435 s on 16 vCPUs (AMD EPYC).", "a core hole of a slab in VASP, in PBEsol and then r²SCAN, 7 runs (84 atoms): 240 to 373 s each on 16 vCPUs (AMD EPYC, Intel Xeon).", "a core hole of a slab in VASP, in PBEsol and then r²SCAN and then HSE06, 7 runs (84 atoms): 365 to 501 s each on 16 vCPUs (AMD EPYC, Intel Xeon)."]}